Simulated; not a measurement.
{"formula": "CuPdO2", "space_group": "Pmmm", "property": "electric field gradients and quadrupole couplings", "method": {"name": "r²SCAN+U (U = 3 eV on Cu)", "program": "dft", "known_error": "In our tests on 74 crystals, none a known magnet or with a U, 83 quadrupole couplings lay typically 10% from the measured ones, but small ones can be far off, and in four salts with nearly degenerate d orbitals Fe's Mössbauer splittings were mostly 1.6 to 3 times too large."}, "notes": ["The gradients are for atoms at rest. Vzz is the tensor's principal value of largest size. A coupling is the size of eQVzz/h, for the isotope's tabulated quadrupole moment Q (Stone, IAEA, INDC(NDS)-0833, 2021).", "The gradients are those of the magnetic state, whose order, uneven filling of the orbitals or slight distortion can give a site a gradient or an asymmetry that the structure's symmetry forbids. Where it makes a site's atoms differ, the largest is given. An NQR line leaves out the hyperfine field of that order, which would split it.", "The remaining notes are on the crystal's structure and ground state.", "r²SCAN+U can choose the wrong magnetic order, or give one to a crystal that really has none."], "caution": "Some of these results are doubtful; see the notes after them.", "values": {"sites": {"Cu": {"Vzz_1e21_V_per_m2": 2.11, "asymmetry": 0.69, "Vzz_axis": "along c", "isotope": "63Cu", "quadrupole_coupling_size_MHz": 11.2, "highest_NQR_line_MHz": 6.03}, "Pd": {"Vzz_1e21_V_per_m2": null}, "O": {"Vzz_1e21_V_per_m2": -2.23, "asymmetry": 0.06, "isotope": "17O", "quadrupole_coupling_size_MHz": 1.38, "highest_NQR_line_MHz": 0.415}}}, "structure": {"cell": {"a": 2.956, "b": 3.015, "c": 5.253}, "sites": [["Cu", "1a", 0, 0, 0], ["Pd", "1h", 0.5, 0.5, 0.5], ["O", "2s", 0.5, 0, 0.2409]], "relaxed_in": "r²SCAN+U (U = 3 eV on Cu)", "starting_structure": "a calculated one from the Open Quantum Materials Database"}, "ground_state": {"method": "r²SCAN+U", "program": "dft", "energy_above_hull_meV_per_atom": 60, "magnetic_order": "antiferromagnetic"}, "notes_on_the_results": {"notes": ["In 10²¹ V/m², Vzz comes out as −17.1 (asymmetry 0.20) at Pd. That isn't given as a value, since it's what is left of large parts that cancel, on which our codes have disagreed.", "By Löwdin's projections, Cu's d orbitals hold 9.36 electrons, and dxy + dx²−y² − (dxz + dyz)/2 − dz² is +0.23, with z along the axis of Vzz. These counts move charge from anions to cations, so they compare only between sites with like neighbours, and to about 0.03 electron. A positive imbalance makes Vzz more positive, but uneven p orbitals, which aren't counted, often outweigh it.", "At O, a coarser mesh of k-points may change the gradient by up to a quarter, or by 0.04 × 10²¹ V/m² where it is small.", "The remaining notes are on the crystal's structure and ground state.", "The crystal lies 60 meV per atom above another structure of this formula, one from the Materials Project in space group Pmna.", "The electrons with a U may settle in several states, and this is the lowest that a search found in this cell.", "The crystal comes out as a metal with its U, which suits insulators: a U favours moments, and an order of charges or orbitals that would open a gap can be missed."]}, "run_times": {"this_property": ["r²SCAN+U single point with electric field gradients, 2 runs (8 atoms, spin-polarised): 11 s (1,936 k-points) and 61 s (4,356 k-points) on 16 vCPUs.", "r²SCAN+U single point (8 atoms, 2,304 k-points, spin-polarised): 49 s on 16 vCPUs (Intel Xeon).", "Together these used 32 vCPU-minutes."]}}